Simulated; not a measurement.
{"formula": "Ag2RuF8", "space_group": "C2/m", "property": "Mössbauer parameters", "of": {"nucleus": "99Ru"}, "method": {"name": "r²SCAN", "program": "dft", "known_error": "In our tests its isomer shifts missed 11 measured ones by 0.06 mm/s on average, of a range of 1.9."}, "notes": ["The parameters are for atoms at rest. Velocities are for the γ ray of 89.4 keV. The coupling is eQVzz, for the excited level's tabulated quadrupole moment Q of +231 mb (Stone, IAEA, INDC(NDS)-0833, 2021).", "The hyperfine field rests on the calculated magnetic order, leaves out its orbital and dipolar parts, which can be as large, and isn't given as a value. In our tests on two oxides, with parallel spins, it was 0.9 and 2.9 times the measured one.", "The isomer shift is against Ru metal, from the density at the nucleus by a straight line that is fitted to the measured shifts of 11 sites. Four of those are complex ions, which we calculated in salts of our own choice. We haven't compared this nucleus's calculated couplings with measured ones.", "The gradients are those of the magnetic state, whose order, uneven filling of the orbitals or slight distortion can give a site a gradient or an asymmetry that the structure's symmetry forbids.", "The gradient at Ru depends on how its open d shell is filled, which spin–orbit coupling, left out here, can change. In our tests on four salts of Fe with nearly degenerate d orbitals, the splittings were mostly 1.6 to 3 times too large.", "The remaining notes are on the crystal's structure and ground state.", "Without a U, r²SCAN can turn an insulating oxide or halide with moments into a metal.", "r²SCAN can give a metal moments that are too large, or that the real one lacks, and can choose the wrong order."], "caution": "The crystal's structure or ground state is in some doubt; see the notes after the results.", "structure": {"cell": {"a": 9.942, "b": 7.578, "c": 4.384, "beta": 91.17}, "sites": [["Ag", "4i", 0.3758, 0, 0.2441], ["Ru", "2a", 0, 0, 0], ["F", "4i", 0.1488, 0, 0.271], ["F", "4i", 0.395, 0, 0.7448], ["F", "8j", 0.0859, 0.1765, 0.7785]], "relaxed_in": "r²SCAN", "starting_structure": "a calculated one from the Alexandria database"}, "values": {"sites": {"Ru": {"isomer_shift_mm_per_s": 0.02, "quadrupole_coupling_mm_per_s": 0.23, "Vzz_1e21_V_per_m2": 2.93, "asymmetry": 0.04, "Vzz_axis": "towards a neighbouring F", "contact_hyperfine_field_T": null}}}, "ground_state": {"method": "r²SCAN", "program": "dft", "energy_above_hull_meV_per_atom": 42, "magnetic_order": "antiferromagnetic", "kind_of_order_is_decided_in_this_method": false}, "notes_on_the_results": {"notes": ["At Ru the calculation gives a contact hyperfine field of size 55.7 T.", "By Löwdin's projections, Ru's d orbitals hold 5.59 electrons, and dxy + dx²−y² − (dxz + dyz)/2 − dz² is +0.01, with z along the axis of Vzz. These counts move charge from anions to cations, so they compare only between sites with like neighbours, and to about 0.03 electron. A positive imbalance makes Vzz more positive, but uneven p orbitals, which aren't counted, often outweigh it.", "The remaining notes are on the crystal's structure and ground state.", "The magnetic order is undecided, since the lowest states are too close to rank with confidence.", "The ground state leaves out spin–orbit coupling, which is strong on Ru, and can change or remove the moments, and with them the order and any gap."]}, "run_times": {"this_property": ["r²SCAN single point with electric field gradients, 2 runs (22 atoms, spin-polarised): 90 s (270 k-points) and 3.3 min (600 k-points) on 16 vCPUs (AMD EPYC).", "r²SCAN single point (22 atoms, 270 k-points, spin-polarised): 1.7 min on 16 vCPUs (AMD EPYC).", "Together these used 1.7 vCPU-hours."]}}